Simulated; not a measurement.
{"formula": "InGeS3", "space_group": "P-31m", "property": "band gap's change with temperature", "method": {"name": "the non-adiabatic theory of Allen, Heine and Cardona, with r²SCAN's electrons and harmonic phonons from displaced atoms in a supercell", "program": "VASP 6.6.1, with our DFT code for the Born charges and the electronic permittivity; UPET 0.3.1 for the learned potentials; phonopy 4.13.0 to test the phonons; and our own scripts for the force constants, the longest polar waves and Fröhlich's estimate", "known_error": "In our tests on tetrahedral group IV, III–V and II–VI semiconductors, 12 slopes near 300 K were typically 12% off measurement, mostly too gentle, and 15 zero-point shifts 40% off (most against the values in Miglio et al., arXiv:2011.12765), mostly too large in size, but other crystals may err far more: in LiH the method missed nearly all of the gap's measured fall from 0 to 300 K."}, "notes": ["Each shift, and each change of the cell, is from the static crystal, whose atoms are at rest. A band edge's shift is positive upward in energy. The edges' wave vectors are the ground state's, and a real or warm crystal may order its valleys otherwise. Excitons, spin–orbit coupling and the phonons' anharmonicity are left out.", "Any expansion would have been doubtful here, as the learned potential that gives it has no dispersion, which layers, chains and molecules need.", "The phonons were calculated in one supercell, of 120 atoms and with one wave vector for its electrons, and interpolated to a mesh of 14×14×12, with a correction for longer polar waves.", "A broadening of the levels by 20 meV leaves the polar phonons' part of the slope unsure by about 20%, and usually too steep.", "The vibrations are calculated without rVV10, in the cell that was relaxed with it.", "In our tests on layered HfS₂ and MoSe₂, the gap's fall from 0 to 300 K at a fixed lattice was a fifth and a half of the measured one (PMC9502516 and PMC8978178), and the expansion made both misses larger.", "Fröhlich's binding, αħω, is what the field of the polar phonons alone would give a carrier at its band edge, and is only for comparison. Its mass is the square of the mean of √m over directions and over the edge's bands, a polar phonon's energy from the edge.", "A band edge's k is in the reciprocal vectors of the cell that is given.", "The remaining notes are on the crystal's structure and ground state.", "The gap in r²SCAN+rVV10 is typically 20 to 30% too narrow, by our tests."], "caution": "Some of these results are doubtful; see the notes after them.", "values": {"slope_at_300_K_meV_per_K": null, "zero_point_shift_meV": null, "shift_at_300_K_meV": null, "change_from_0_to_300_K_meV": null, "band_gap_at_300_K_in_r²SCAN+rVV10_eV": null, "by_vibrations_at_a_fixed_lattice": {"slope_at_300_K_meV_per_K": -0.54, "zero_point_shift_meV": -141, "shift_at_300_K_meV": -248}, "valence_edge_at_a_fixed_lattice": {"at": "a point near k = (0.33, 0.24, 0.14)", "slope_at_300_K_meV_per_K": 0.26, "zero_point_shift_meV": 86, "shift_at_300_K_meV": 136}, "conduction_edge_at_a_fixed_lattice": {"at": "Γ", "slope_at_300_K_meV_per_K": -0.28, "zero_point_shift_meV": -55, "shift_at_300_K_meV": -111}, "frohlich_coupling": {"hole": 1.8, "electron": 0.61}, "frohlich_binding_meV": {"hole": 56, "electron": 19}, "frohlich_mass_m_e": {"hole": 1.7, "electron": 0.21}, "mean_electronic_permittivity": 6.6, "mean_static_permittivity": 11.8, "mean_polar_phonon_meV": 31, "mean_phonon_meV": 26, "rms_displacement_along_one_axis_pm": {"S": {"0 K": 5.2, "300 K": 10.6}, "Ge": {"0 K": 4.1, "300 K": 9.7}, "In": {"0 K": 4.2, "300 K": 11.5}}}, "structure": {"cell": {"a": 6.298, "c": 6.549}, "sites": [["In", "2c", "1/3", "2/3", 0], ["Ge", "2e", 0, 0, 0.1782], ["S", "6k", 0.3433, 0, 0.2581]], "relaxed_in": "r²SCAN+rVV10", "starting_structure": "a calculated one from the Alexandria database"}, "ground_state": {"method": "r²SCAN+rVV10", "program": "our DFT code", "energy_above_hull_meV_per_atom": 6, "band_gap_eV": 1.44, "magnetic_order": "none"}, "notes_on_the_results": {"notes": ["The thermal expansion is left out, since in the learned potential PET-OMAD, which relaxes the structure in place of DFT, some modes change so steeply with strain that the approximation fails by 300 K, as it does near a soft mode or in a very anharmonic crystal.", "Taken at face value it gives a mean linear coefficient of 24.9 × 10⁻⁶/K.", "Without the expansion there are no totals, and the values at a fixed lattice aren't those of a real crystal.", "Halving that mesh moves the shifts at 0 and 300 K by 13 and 8 meV, and the slope by 0.03 meV/K.", "The valence edge's shift was taken 0.06 Å⁻¹ from it, at the nearest point that the sums' meshes hold, which makes it less sure.", "In a first supercell, of 60 atoms, a phonon branch came out imaginary or nearly so between the calculated wave vectors, so the run was repeated in one of 120 atoms, whose result this is.", "In the first supercell the gap's shifts at a fixed lattice, at 0 and 300 K, were −141 and −289 meV, with a slope of −0.680 meV/K, and may be far off.", "In VASP's runs for the vibrations, the gap between the wave vectors of the ground state's edges is 1.48 eV before any shift.", "The modes that slide and bend the layers are therefore rough, and so is the slope, which they feed.", "The remaining notes are on the crystal's structure and ground state.", "The crystal lies 6 meV per atom above another structure of this formula, one from our own calculations in space group R-3."]}, "run_times": {"this_property": ["Our DFT code, r²SCAN single point (10 atoms, 81 k-points): 7 s on 4 vCPUs (AMD EPYC).", "Our DFT code, r²SCAN DFPT permittivity and Born charges with their ground state (10 atoms, 81 k-points, further k-points of its own for the field's response): 16 s on 16 vCPUs (AMD EPYC).", "The learned potential PET-OMAD, relaxation, and quasi-harmonic phonons in supercells (10-atom unit cell): 65 s on 4 vCPUs (AMD EPYC).", "Our DFT code, r²SCAN+rVV10 single point with band energies (10 atoms, 4×4×4 k-mesh, bands at 1 k-point): 5 s on 4 vCPUs (AMD EPYC)."]}}